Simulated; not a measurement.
{"formula": "SrZr4(AsO4)6", "space_group": "R-3", "property": "infrared spectrum", "method": {"name": "r²SCAN, from the harmonic vibrations at Γ and the Born charges", "program": "dft", "known_error": "In our tests of r²SCAN on 200 measured infrared and Raman lines of 41 crystals, half of the frequencies were within 1.6% and nine in ten within 7%, soft ones worst, but no intensity was compared with a measurement."}, "notes": ["By symmetry, the optical modes are 17Ag + 17Eg, seen in Raman spectra alone; and 17Au + 17Eu, seen in infrared spectra alone.", "Only a few kinds of bond are examined in naming a mode's motion, so it may also stretch others.", "The lines are at their harmonic, transverse frequencies. Stability away from Γ wasn't calculated. Intensities are areas, averaged over directions and for a mole of the formula as it's written. A relative one has the largest as 100, and is null where symmetry forbids the line. Brackets give the direction of the field that is absorbed. Only the main shares of the kinetic energy are given.", "The remaining notes are on the crystal's structure and ground state.", "The gap in r²SCAN is typically 20 to 30% too narrow, by our tests."], "structure": {"cell": {"a": 8.992, "c": 24.056}, "sites": [["Sr", "3a", 0, 0, 0], ["Zr", "6c", 0, 0, 0.1469], ["Zr", "6c", 0, 0, 0.3561], ["As", "18f", 0.0073, 0.287, 0.7477], ["O", "18f", 0.0131, 0.1811, 0.0862], ["O", "18f", 0.0019, 0.8111, 0.192], ["O", "18f", 0.0727, 0.2191, 0.4016], ["O", "18f", 0.0805, 0.216, 0.696]], "relaxed_in": "r²SCAN", "starting_structure": "a calculated one from the Materials Project"}, "values": {"infrared_active_lines": 34, "strongest_line_cm-1": 796, "its_intensity_km_per_mol": 8768, "total_intensity_km_per_mol": 34533, "highest_polar_longitudinal_frequency_cm-1": 1024, "lines": [{"frequency_cm-1": 45, "symmetry": "Eu (⊥ c)", "relative_intensity": 1, "raman_active": false, "kinetic_energy": "Sr 59%, O 31%"}, {"frequency_cm-1": 58, "symmetry": "Eg", "relative_intensity": null, "raman_active": true, "kinetic_energy": "O 75%, As 24%"}, {"frequency_cm-1": 85, "symmetry": "Eu (⊥ c)", "relative_intensity": 0, "raman_active": false, "kinetic_energy": "O 49%, As 26%, Sr 22%"}, {"frequency_cm-1": 97, "symmetry": "Ag", "relative_intensity": null, "raman_active": true, "kinetic_energy": "Zr 43%, O 35%, As 22%"}, {"frequency_cm-1": 100, "symmetry": "Eg", "relative_intensity": null, "raman_active": true, "kinetic_energy": "Zr 53%, As 27%, O 20%"}, {"frequency_cm-1": 104, "symmetry": "Au (∥ c)", "relative_intensity": 0, "raman_active": false, "kinetic_energy": "O 57%, As 16%"}, {"frequency_cm-1": 110, "symmetry": "Eg", "relative_intensity": null, "raman_active": true, "kinetic_energy": "O 68%, As 26%"}, {"frequency_cm-1": 112, "symmetry": "Ag", "relative_intensity": null, "raman_active": true, "kinetic_energy": "O 65%, As 30%"}, {"frequency_cm-1": 120, "symmetry": "Au (∥ c)", "relative_intensity": 0, "raman_active": false, "kinetic_energy": "As 48%, O 48%", "motion": "shifts AsO₄ groups"}, {"frequency_cm-1": 125, "symmetry": "Eu (⊥ c)", "relative_intensity": 2, "raman_active": false, "kinetic_energy": "Zr 37%, O 28%, As 27%"}, {"frequency_cm-1": 128, "symmetry": "Ag", "relative_intensity": null, "raman_active": true, "kinetic_energy": "As 43%, O 35%, Zr 22%", "motion": "shifts AsO₄ groups"}, {"frequency_cm-1": 144, "symmetry": "Eg", "relative_intensity": null, "raman_active": true, "kinetic_energy": "O 49%, Zr 27%, As 23%"}, {"frequency_cm-1": 156, "symmetry": "Au (∥ c)", "relative_intensity": 2, "raman_active": false, "kinetic_energy": "Sr 61%, O 33%"}, {"frequency_cm-1": 166, "symmetry": "Ag", "relative_intensity": null, "raman_active": true, "kinetic_energy": "O 83%", "motion": "turns AsO₄ groups"}, {"frequency_cm-1": 175, "symmetry": "Eg", "relative_intensity": null, "raman_active": true, "kinetic_energy": "O 66%, As 27%"}, {"frequency_cm-1": 180, "symmetry": "Au (∥ c)", "relative_intensity": 0, "raman_active": false, "kinetic_energy": "O 90%", "motion": "turns AsO₄ groups"}, {"frequency_cm-1": 183, "symmetry": "Ag", "relative_intensity": null, "raman_active": true, "kinetic_energy": "O 64%, As 27%"}, {"frequency_cm-1": 184, "symmetry": "Eu (⊥ c)", "relative_intensity": 5, "raman_active": false, "kinetic_energy": "O 77%, Zr 16%", "motion": "turns AsO₄ groups"}, {"frequency_cm-1": 201, "symmetry": "Eu (⊥ c)", "relative_intensity": 4, "raman_active": false, "kinetic_energy": "O 61%, As 23%, Zr 16%"}, {"frequency_cm-1": 215, "symmetry": "Au (∥ c)", "relative_intensity": 7, "raman_active": false, "kinetic_energy": "O 65%, Zr 22%"}, {"frequency_cm-1": 218, "symmetry": "Ag", "relative_intensity": null, "raman_active": true, "kinetic_energy": "Zr 51%, O 44%"}, {"frequency_cm-1": 229, "symmetry": "Au (∥ c)", "relative_intensity": 0, "raman_active": false, "kinetic_energy": "O 61%"}, {"frequency_cm-1": 235, "symmetry": "Eu (⊥ c)", "relative_intensity": 5, "raman_active": false, "kinetic_energy": "O 75%, Zr 20%"}, {"frequency_cm-1": 246, "symmetry": "Eg", "relative_intensity": null, "raman_active": true, "kinetic_energy": "O 76%, As 16%"}, {"frequency_cm-1": 252, "symmetry": "Eu (⊥ c)", "relative_intensity": 21, "raman_active": false, "kinetic_energy": "O 64%, Zr 20%"}, {"frequency_cm-1": 254, "symmetry": "Eg", "relative_intensity": null, "raman_active": true, "kinetic_energy": "O 62%, Zr 29%"}, {"frequency_cm-1": 254, "symmetry": "Ag", "relative_intensity": null, "raman_active": true, "kinetic_energy": "O 66%, Zr 30%"}, {"frequency_cm-1": 255, "symmetry": "Au (∥ c)", "relative_intensity": 0, "raman_active": false, "kinetic_energy": "O 45%, Zr 37%, As 16%"}, {"frequency_cm-1": 269, "symmetry": "Eu (⊥ c)", "relative_intensity": 21, "raman_active": false, "kinetic_energy": "O 80%", "motion": "bends AsO₄ groups"}, {"frequency_cm-1": 286, "symmetry": "Au (∥ c)", "relative_intensity": 28, "raman_active": false, "kinetic_energy": "O 82%"}, {"frequency_cm-1": 291, "symmetry": "Eu (⊥ c)", "relative_intensity": 9, "raman_active": false, "kinetic_energy": "O 77%", "motion": "bends AsO₄ groups"}, {"frequency_cm-1": 293, "symmetry": "Eg", "relative_intensity": null, "raman_active": true, "kinetic_energy": "O 63%, Zr 23%"}, {"frequency_cm-1": 320, "symmetry": "Ag", "relative_intensity": null, "raman_active": true, "kinetic_energy": "O 69%, As 27%"}, {"frequency_cm-1": 322, "symmetry": "Eg", "relative_intensity": null, "raman_active": true, "kinetic_energy": "O 86%", "motion": "bends AsO₄ groups"}, {"frequency_cm-1": 332, "symmetry": "Ag", "relative_intensity": null, "raman_active": true, "kinetic_energy": "O 90%", "motion": "bends AsO₄ groups"}, {"frequency_cm-1": 346, "symmetry": "Au (∥ c)", "relative_intensity": 4, "raman_active": false, "kinetic_energy": "O 62%, Zr 25%", "motion": "bends AsO₄ groups"}, {"frequency_cm-1": 350, "symmetry": "Eu (⊥ c)", "relative_intensity": 3, "raman_active": false, "kinetic_energy": "O 88%", "motion": "bends AsO₄ groups"}, {"frequency_cm-1": 366, "symmetry": "Eg", "relative_intensity": null, "raman_active": true, "kinetic_energy": "O 82%", "motion": "bends AsO₄ groups"}, {"frequency_cm-1": 373, "symmetry": "Eu (⊥ c)", "relative_intensity": 16, "raman_active": false, "kinetic_energy": "O 68%, As 26%", "motion": "bends AsO₄ groups"}, {"frequency_cm-1": 374, "symmetry": "Ag", "relative_intensity": null, "raman_active": true, "kinetic_energy": "O 89%", "motion": "bends AsO₄ groups"}, {"frequency_cm-1": 374, "symmetry": "Eg", "relative_intensity": null, "raman_active": true, "kinetic_energy": "O 78%, As 19%", "motion": "bends AsO₄ groups"}, {"frequency_cm-1": 380, "symmetry": "Au (∥ c)", "relative_intensity": 0, "raman_active": false, "kinetic_energy": "O 71%, Zr 20%", "motion": "bends AsO₄ groups"}, {"frequency_cm-1": 394, "symmetry": "Au (∥ c)", "relative_intensity": 3, "raman_active": false, "kinetic_energy": "O 66%, As 33%", "motion": "bends AsO₄ groups"}, {"frequency_cm-1": 403, "symmetry": "Ag", "relative_intensity": null, "raman_active": true, "kinetic_energy": "O 79%, As 21%", "motion": "bends AsO₄ groups"}, {"frequency_cm-1": 407, "symmetry": "Eu (⊥ c)", "relative_intensity": 4, "raman_active": false, "kinetic_energy": "O 55%, As 34%", "motion": "bends AsO₄ groups"}, {"frequency_cm-1": 421, "symmetry": "Au (∥ c)", "relative_intensity": 0, "raman_active": false, "kinetic_energy": "O 68%, As 21%", "motion": "bends AsO₄ groups"}, {"frequency_cm-1": 429, "symmetry": "Ag", "relative_intensity": null, "raman_active": true, "kinetic_energy": "O 57%, As 26%, Zr 17%", "motion": "bends AsO₄ groups"}, {"frequency_cm-1": 447, "symmetry": "Eg", "relative_intensity": null, "raman_active": true, "kinetic_energy": "O 60%, As 25%", "motion": "bends AsO₄ groups"}, {"frequency_cm-1": 455, "symmetry": "Au (∥ c)", "relative_intensity": 10, "raman_active": false, "kinetic_energy": "O 66%, As 34%", "motion": "bends AsO₄ groups"}, {"frequency_cm-1": 467, "symmetry": "Eg", "relative_intensity": null, "raman_active": true, "kinetic_energy": "O 65%, As 29%", "motion": "bends AsO₄ groups"}, {"frequency_cm-1": 488, "symmetry": "Eu (⊥ c)", "relative_intensity": 2, "raman_active": false, "kinetic_energy": "O 66%, As 25%", "motion": "bends AsO₄ groups"}, {"frequency_cm-1": 515, "symmetry": "Ag", "relative_intensity": null, "raman_active": true, "kinetic_energy": "O 71%, As 19%", "motion": "bends AsO₄ groups"}, {"frequency_cm-1": 796, "symmetry": "Eu (⊥ c)", "relative_intensity": 100, "raman_active": false, "kinetic_energy": "O 84%, As 16%", "motion": "stretches As–O antisymmetrically"}, {"frequency_cm-1": 805, "symmetry": "Eg", "relative_intensity": null, "raman_active": true, "kinetic_energy": "O 83%, As 17%", "motion": "stretches As–O antisymmetrically"}, {"frequency_cm-1": 820, "symmetry": "Au (∥ c)", "relative_intensity": 62, "raman_active": false, "kinetic_energy": "O 84%, As 16%", "motion": "stretches As–O antisymmetrically"}, {"frequency_cm-1": 828, "symmetry": "Ag", "relative_intensity": null, "raman_active": true, "kinetic_energy": "O 83%, As 17%", "motion": "stretches As–O antisymmetrically"}, {"frequency_cm-1": 834, "symmetry": "Eu (⊥ c)", "relative_intensity": 15, "raman_active": false, "kinetic_energy": "O 85%, As 15%", "motion": "stretches As–O antisymmetrically"}, {"frequency_cm-1": 837, "symmetry": "Eg", "relative_intensity": null, "raman_active": true, "kinetic_energy": "O 85%", "motion": "stretches As–O antisymmetrically"}, {"frequency_cm-1": 840, "symmetry": "Ag", "relative_intensity": null, "raman_active": true, "kinetic_energy": "O 84%, As 16%", "motion": "stretches As–O antisymmetrically"}, {"frequency_cm-1": 847, "symmetry": "Eg", "relative_intensity": null, "raman_active": true, "kinetic_energy": "O 85%, As 15%", "motion": "stretches As–O antisymmetrically"}, {"frequency_cm-1": 848, "symmetry": "Eu (⊥ c)", "relative_intensity": 54, "raman_active": false, "kinetic_energy": "O 84%, As 16%", "motion": "stretches As–O antisymmetrically"}, {"frequency_cm-1": 919, "symmetry": "Au (∥ c)", "relative_intensity": 2, "raman_active": false, "kinetic_energy": "O 96%", "motion": "stretches As–O"}, {"frequency_cm-1": 931, "symmetry": "Eg", "relative_intensity": null, "raman_active": true, "kinetic_energy": "O 98%", "motion": "stretches As–O symmetrically"}, {"frequency_cm-1": 932, "symmetry": "Eu (⊥ c)", "relative_intensity": 4, "raman_active": false, "kinetic_energy": "O 99%", "motion": "stretches As–O symmetrically"}, {"frequency_cm-1": 960, "symmetry": "Ag", "relative_intensity": null, "raman_active": true, "kinetic_energy": "O 100%", "motion": "stretches As–O symmetrically"}, {"frequency_cm-1": 992, "symmetry": "Au (∥ c)", "relative_intensity": 9, "raman_active": false, "kinetic_energy": "O 89%", "motion": "stretches As–O antisymmetrically"}, {"frequency_cm-1": 995, "symmetry": "Ag", "relative_intensity": null, "raman_active": true, "kinetic_energy": "O 86%", "motion": "stretches As–O antisymmetrically"}, {"frequency_cm-1": 1000, "symmetry": "Au (∥ c)", "relative_intensity": 1, "raman_active": false, "kinetic_energy": "O 87%", "motion": "stretches As–O antisymmetrically"}]}, "ground_state": {"method": "r²SCAN", "program": "dft", "energy_above_hull_meV_per_atom": 0, "magnetic_order": "none"}, "notes_on_the_results": {"notes": ["The Born charges, as means over directions and each element's atoms, are 2.61 for Sr, 5.68 for Zr, 4.07 for As and −2.07 for O. A line's dipole needn't follow from the mean Born charges, since their principal values run from −4.24 to −0.99 for O."]}, "run_times": {"this_property": ["r²SCAN DFPT Γ-point phonons, permittivity and Born charges with their ground state (35 atoms, 16 k-points, further k-points of its own for the field's response): 83 s on 16 vCPUs (AMD EPYC)."]}}